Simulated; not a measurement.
{"formula": "Y4MnSe7", "space_group": "Cm", "property": "band gap and magnetic moments under pressure", "method": {"name": "r²SCAN+rVV10, from cells of slightly less and more volume with the shape and atoms relaxed, at 0 K", "program": "dft", "known_error": "In our tests of r²SCAN on nine mostly stiff crystals without moments, the gap's dE/d ln V was on average 1.0 eV from the measured one and its dE/dP 7 meV per GPa, though a soft crystal's error per GPa can be many times that, and those tests say nothing of a magnet's slopes."}, "notes": ["The remaining notes are on the crystal's structure and ground state.", "Without a U, the gap in r²SCAN+rVV10 of a compound with moments on an open d shell can be several times too narrow.", "r²SCAN+rVV10 can choose the wrong magnetic order, or give one to a crystal that really has none."], "values": {"gap_slope_with_pressure_meV_per_GPa": -38.4, "gap_slope_with_log_volume_eV": 2.62, "least_direct_gap_slope_with_log_volume_eV": 3.24, "log_moment_slope_with_log_volume": 0.11, "hydrostatic_bulk_modulus_GPa": 68.1}, "structure": {"cell": {"a": 13.043, "b": 3.947, "c": 11.974, "beta": 105.32}, "sites": [["Y", "2a", 0, 0, 0], ["Y", "2a", 0.121, 0, 0.4387], ["Y", "2a", 0.307, 0, 0.2], ["Y", "2a", 0.6928, 0, 0.794], ["Mn", "2a", 0.8901, 0, 0.5827], ["Se", "2a", 0.0354, 0, 0.7819], ["Se", "2a", 0.2757, 0, 0.6528], ["Se", "2a", 0.3383, 0, 0.9529], ["Se", "2a", 0.5096, 0, 0.5215], ["Se", "2a", 0.6612, 0, 0.0563], ["Se", "2a", 0.7516, 0, 0.3659], ["Se", "2a", 0.967, 0, 0.2224]], "relaxed_in": "r²SCAN+rVV10", "starting_structure": "a guess, made by putting other elements into another crystal's structure, and relaxing or resizing it with learned potentials"}, "ground_state": {"method": "r²SCAN+rVV10", "program": "dft", "energy_above_hull_meV_per_atom": 22, "band_gap_eV": 0.96, "magnetic_order": "antiferromagnetic"}, "notes_on_the_results": {"notes": ["With 2% less and more volume (steps of 0.02 in ln V), and the shape and atoms relaxed, in the same magnetic order, the pressure changes by +1.42 and −1.31 GPa, which is a bulk modulus of 68.1 GPa. Each 1% of volume changes a by 0.37%, b by 0.28% and c by 0.34%, and the angles too.", "The r²SCAN+rVV10 gap changes by −52 meV when squeezed and by +52 meV when stretched, so dE/d ln V is 2.62 eV and dE/dP is −38.4 meV per GPa.", "The least direct gap changes by −65 meV when squeezed and by +65 meV when stretched, so its dE/d ln V is 3.24 eV and its dE/dP is −47.5 meV per GPa.", "The integral of the spin density's size, which is 0.41 μB per atom, changes by −0.23% when squeezed and by +0.22% when stretched, so d ln m/d ln V is 0.11."]}, "run_times": {"this_property": ["r²SCAN+rVV10 relaxation in a fixed cell, 9 runs (24 atoms, 80 k-points, spin-polarised): from 4.4 min (5 steps) to 7.6 min (6 steps) on 16 vCPUs (AMD EPYC), summing to 50 min.", "r²SCAN+rVV10 single point with band energies, 3 runs (24 atoms, 80 k-points, bands at 36 k-points, spin-polarised): 1.9 to 2.0 min each on 16 vCPUs (AMD EPYC), summing to 5.9 min.", "Together these used 15 vCPU-hours."]}}